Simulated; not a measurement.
{"formula": "CaYRu4", "space_group": "F-43m", "property": "orbital make-up of the electronic states", "method": {"name": "r²SCAN, with Löwdin's projections of the states", "program": "our DFT code", "known_error": "In our tests on 61 crystals, our DFT code and VASP agreed within 0.05 eV on a centre and 1 point on a share nine times in ten, but another choice of orbitals often changes a share by 10 to 60% of itself, and typically moves a centre by 0.1 eV, or by 0.3 for an early metal's d and 0.7 for a metal's p."}, "notes": ["Our DFT code projects the states on free atoms' orbitals, made orthogonal by Löwdin's method, and our own script averages over energy, so counts and shares are approximate.", "A shell's centre is the mean energy of the middle 80% of its filled states, over all its element's atoms, and its marks are the means around their 10% and 90% points. Its count includes its share of the bonds, so a formally empty shell has one too.", "Energies are from the Fermi level, and states are counted down to −12 eV, or −17 for Y 4d. A shell may have gaps between its marks, so its centre is a mean and needn't be a level. Weight in a distant band can pull a mark far out, and the centre too.", "Densities of states are of both spins, and are converged to about 5%, except beside narrow peaks and in dips. Those at the Fermi level are averaged over about 0.1 eV, so beside a steep edge they take in its tail.", "The rest of the states lies in shells that aren't named, such as most elements' outer s, or in no orbital, as between the atoms. Most metals' empty p shells aren't projected on, so their neighbours' counts and shares take in part of that weight.", "The empty d shell of Ca is projected on for the shares, and not for the counts.", "The d shells of Ca and Y are wide enough to take in part of the neighbours' states, so their weight in the filled states and at the Fermi level can be too high.", "The remaining notes are on the crystal's structure and ground state.", "r²SCAN can give a metal moments that are too large, or that the real one lacks, and can choose the wrong order."], "caution": "The crystal's structure or ground state is in some doubt; see the notes after the results.", "structure": {"cell": {"a": 7.54}, "sites": [["Ca", "4a", 0, 0, 0], ["Y", "4c", 0.25, 0.25, 0.25], ["Ru", "16e", 0.625, 0.625, 0.625]], "relaxed_in": "r²SCAN", "starting_structure": "a calculated one from the Alexandria database"}, "values": {"filled_shells": {"Y 4d": {"electrons_per_atom": 2.1, "centre_eV": -2.08, "lower_mark_eV": -3.9, "upper_mark_eV": -0.5}, "Ru 4d": {"electrons_per_atom": 7.3, "centre_eV": -2.4, "lower_mark_eV": -4.2, "upper_mark_eV": -0.6}}, "states_at_the_fermi_level_per_eV_per_atom": 0.92, "mean_states_per_eV_per_atom_in_ranges_from_the_fermi_level": {"−1.5 to 0 eV": 1.18, "−0.3 to 0 eV": 0.9, "0 to 0.3 eV": 0.91, "0 to 1.5 eV": 0.79}, "shares_at_the_fermi_level_percent": {"Ru 4d": 82, "Y 4d": 7, "Ca 3d": 3, "the rest": 8}, "states_at_the_fermi_level_per_eV_per_atom_of_its_element": {"Ca 3d": 0.19, "Y 4d": 0.36, "Ru 4d": 1.13}}, "ground_state": {"method": "r²SCAN", "program": "our DFT code", "energy_above_hull_meV_per_atom": 59, "magnetic_order": "ferromagnetic"}, "notes_on_the_results": {"notes": ["Within 1.5 eV of the Fermi level the density of states, per eV and atom and averaged over about 0.1 eV, is highest (1.65) at −0.85 eV. Within 1.5 eV of the Fermi level it is lowest (0.51) at +1.40 eV.", "The remaining notes are on the crystal's structure and ground state.", "The ground state leaves out spin–orbit coupling, which is strong on Ru, and can change or remove the moments, and with them the order and any gap."]}, "run_times": {"this_property": ["Our DFT code, r²SCAN single point with density of states, 2 runs (6 atoms, 8×8×8 k-mesh, 15×15×15 k-mesh for the density of states, spin-polarised): 80 to 85 s each on 4 vCPUs (Intel Xeon).", "Of these, the runs added for the analysis of the shells (methods run: r²SCAN) used 5.7 vCPU-minutes.", "Of these, the runs added for the analysis of the Fermi level (methods run: r²SCAN) used 5.3 vCPU-minutes.", "A calculation may also rest on runs that weren't added for it."]}}